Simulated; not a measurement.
{"formula": "Zr2Ta3Ir", "space_group": "P6_3/mmc", "property": "relaxed structure and formation energy", "method": {"name": "r²SCAN", "program": "our DFT code", "known_error": "On alloys and other crystals with few anions or none in our tests, it missed measured formation enthalpies by 0.05 eV per atom and volumes by 1.5% on average. Its competing phases and elements may have used any of our builds. Put on one zero, their energies agreed within 0.13 meV per atom in nine of ten, but about one magnetic run in fifty ended in another state."}, "notes": ["A learned potential took the relaxation's first steps, and DFT finished it. No distortion of lower symmetry was looked for, except any that an order of spins or orbitals brings, so the crystal may be unstable against one.", "The values with spin–orbit coupling rest on a further run, with no atom moved. All the others leave it out. In our tests on six compounds, our DFT code and VASP differed by 0.01 eV per atom on average in the coupling's effect on the formation energy.", "The hull is built from a list of measured and predicted phases of these elements, in the same method. Most of those were relaxed by a learned potential and then loosely by DFT, which in a few left the potential's cell as it was.", "In our tests the cohesive energies of 22 transition metals missed by 0.4 eV per atom on average, and a compound carries its elements' errors in proportion.", "The states at the Fermi level are averaged over about 0.1 eV.", "The formation energy is relative to ω-Zr (lower in r²SCAN than its usual form), bcc Ta and fcc Ir.", "Our list of phases has no other structure of this formula, so none was compared."], "values": {"formation_energy_eV_per_atom": -0.414, "energy_above_hull_meV_per_atom": 0, "cohesive_energy_eV_per_atom": 7.48, "band_gap_eV": 0.0, "states_at_fermi_level_per_eV_per_atom": 0.58, "unenhanced_sommerfeld_coefficient_mJ_per_K2_per_mol_of_atoms": 1.36, "density_g_per_cm3": 13.14, "volume_Å3_per_atom": 19.33, "magnetic_order": "none", "formation_energy_with_spin_orbit_eV_per_atom": -0.426, "band_gap_with_spin_orbit_eV": 0.0, "states_at_fermi_level_with_spin_orbit_per_eV_per_atom": 0.59, "dimensions_of_bonding": 3, "is_polar": false, "nearest_neighbours_Å": {"Ta–Ir": 2.7, "Zr–Ta": 3.11}, "neighbours": {"Zr": "9 Ta (3 at 3.11 and 6 at 3.24 Å), 3 Ir at 3.25 Å and 4 Zr (1 at 3.31 and 3 at 3.37 Å)", "Ta": "2 Ir at 2.70 Å, 4 Ta (2 at 2.75 and 2 at 2.81 Å) and 6 Zr (2 at 3.11 and 4 at 3.24 Å) [icosahedron]", "Ir": "6 Ta at 2.70 Å and 6 Zr at 3.25 Å [icosahedron]"}, "lowest_mixture_of_other_formulas": [{"formula": "Zr2Ir", "space_group": "Pnma", "share_of_atoms": 0.5, "formation_energy_eV_per_atom": -0.765, "structure_is_from": "Alexandria"}, {"formula": "Ta", "space_group": "P-42_1m", "share_of_atoms": 0.5, "formation_energy_eV_per_atom": -0.01, "lies_below_the_elements_reference": true, "structure_is_from": "the Materials Project"}], "energy_above_that_mixture_meV_per_atom": -27}, "structure": {"cell": {"a": 5.564, "c": 8.651}, "sites": [["Zr", "4f", "1/3", "2/3", 0.0587], ["Ta", "6h", 0.8315, 0.663, 0.25], ["Ir", "2a", 0, 0, 0]], "relaxed_in": "r²SCAN", "before_relaxation": {"source": "a guess, made by putting other elements into another crystal's structure, and relaxing or resizing it with learned potentials", "space_group": "P6_3/mmc", "cell": {"a": 5.574, "c": 8.63}, "sites": [["Zr", "4f", "1/3", "2/3", 0.0632], ["Ta", "6h", 0.8296, 0.6592, 0.25], ["Ir", "2a", 0, 0, 0]]}}, "notes_on_the_results": {"notes": ["The relaxed crystal is itself among the listed phases, one built by analogy with a form of Zr₂IrAl₃.", "No lower state came from starting with parallel spins."]}, "run_times": {"relaxation_and_ground_state": ["The learned potential PET-MAD, first guess at the structure, which DFT may not use (12 atoms): 10 s on 4 vCPUs (AMD EPYC).", "Our DFT code, r²SCAN single point, 5 runs (12 atoms): from 11 s (196 k-points, light settings) to 19 s (196 k-points, spin-polarised, light settings) on 4 vCPUs (AMD EPYC), summing to 79 s.", "Our DFT code, r²SCAN relaxation, 2 runs (12 atoms): 7 s (245 k-points, 5 steps) and 11 s (486 k-points, 4 steps) on 16 vCPUs (AMD EPYC).", "Our DFT code, r²SCAN single point with band energies (12 atoms, 245 k-points, bands at 95 k-points): 9 s on 16 vCPUs (AMD EPYC).", "Our DFT code, r²SCAN single point with density of states (12 atoms, 108 k-points, 864-point k-mesh for the density of states): 22 s on 4 vCPUs (AMD EPYC).", "Our DFT code, r²SCAN+SOC single point with density of states (12 atoms, 108 k-points, 864-point k-mesh for the density of states): 24 s on 16 vCPUs (AMD EPYC).", "Together these used 21 vCPU-minutes."]}}